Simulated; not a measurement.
{"formula": "Rh2FeSn", "space_group": "I4/mmm", "property": "surface energy and work function", "of": {"face": "(1 1 2)", "termination": "Rh2FeSn, with Rh2FeSn at 2.24 Å beneath it as cut"}, "method": {"name": "r²SCAN on a slab", "program": "dft", "known_error": "In our r²SCAN tests on four faces of Fe and Ni, work functions were 0.25 to 1.0 eV too low, and Fe's mean surface energy matched measurement; other magnets' are untested."}, "notes": ["Those differ slightly, which adds to the error of any difference between the runs, and can by itself fail a check.", "The slab was started in the crystal's magnetic order, and no other was tried at the face.", "The surface stress is rough: in our test on one face of a metal, it went from 0.8 to 1.9 N/m with the mesh and the thickness.", "The moments are sizes, for each element's outermost atoms, however deep those lie. Each is within a sphere whose radius is about 0.4 of its atom's shortest bond, so a change in that bond at the face changes the value by that alone.", "The cut breaks 15.0 Rh–Fe (2.71 Å), 15.0 Rh–Sn (2.71 Å), 7.5 Fe–Sn (2.92 Å) and 7.5 Rh–Rh (2.92 Å) bonds per nm², for the two new faces together.", "The slab is bare and stoichiometric. A learned potential (PET-OMat) chose its cut and starting positions, from which r²SCAN relaxed it. A reconstruction may have been missed, and no other thickness was tried.", "The values leave out spin–orbit coupling.", "The remaining notes are on the crystal's structure and ground state.", "r²SCAN can give a metal moments that are too large, or that the real one lacks, and can choose the wrong order."], "caution": "The crystal's structure or ground state is in some doubt; see the notes after the results.", "values": {"surface_energy_J_per_m2": 1.47, "work_function_eV": 4.61, "tensile_surface_stress_averaged_over_directions_N_per_m": 3.1, "outer_atoms_move_out_from_slab_middle_A": {"Fe": -0.08, "Rh": -0.15, "Sn": 0.23}, "moment_within_spheres_of_topmost_atoms_μB": {"Rh": 0.47, "Fe": 3.45}, "their_moment_within_spheres_in_the_crystal_μB": {"Rh": 0.43, "Fe": 3.38}}, "structure": {"cell": {"a": 4.134, "c": 6.99}, "sites": [["Rh", "4d", 0, 0.5, 0.25], ["Fe", "2a", 0, 0, 0], ["Sn", "2b", 0, 0, 0.5]], "relaxed_in": "r²SCAN", "starting_structure": "a calculated one from the Materials Project", "slab": {"atoms": 20, "thickness_A": 11.2, "surface_cell": {"a": 4.56, "b": 5.85, "gamma": 90.0}}}, "ground_state": {"method": "r²SCAN", "program": "dft", "energy_above_hull_meV_per_atom": 0, "magnetic_order": "ferromagnetic"}, "notes_on_the_results": {"notes": ["The remaining notes are on the crystal's structure and ground state.", "Learned potentials relaxed some other structures of this formula and put them higher, and DFT didn't calculate them, so one may still be lower."]}, "run_times": {"this_property": ["The learned potential PET-OMat, first guess at the structure, which DFT may not use (4 atoms): 12 s on 4 vCPUs (AMD EPYC).", "The learned potential PET-OMat, screening and relaxations of candidate slabs, 3 runs (at most 96 atoms): from 19 s (1 face) to 79 s (13 faces) on 16 vCPUs (AMD EPYC), summing to 2.1 min.", "r²SCAN relaxation in a fixed cell, 4 runs (spin-polarised, cell with vacuum): from 30 s (12 atoms, 81 k-points, 5 steps) to 84 s (24 atoms, 40 k-points, 5 steps) on 16 vCPUs (AMD EPYC), summing to 3.6 min.", "r²SCAN single point, 6 runs (spin-polarised): from 41 s (8 atoms, 1,900 k-points) to 2.0 min (24 atoms, 96 k-points, cell with vacuum) on 16 vCPUs (AMD EPYC), summing to 7.1 min.", "r²SCAN single point, 3 runs (4 atoms, spin-polarised): from 68 s to 2.0 min (both of those: 3,724 k-points) on 4 vCPUs (AMD EPYC), summing to 5.0 min.", "r²SCAN relaxation in a fixed cell (12 atoms, 81 k-points, spin-polarised, cell with vacuum, 4 steps): 75 s on 16 vCPUs (AMD EPYC).", "r²SCAN single point (12 atoms, 196 k-points, spin-polarised, cell with vacuum): 65 s on 16 vCPUs (AMD EPYC).", "Together these used 4.4 vCPU-hours.", "These runs were for 5 cuts of its faces together."]}}